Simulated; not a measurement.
{"formula": "CaLaPdAu", "space_group": "Amm2", "property": "Mössbauer parameters", "of": {"nucleus": "197Au"}, "method": {"name": "r²SCAN", "program": "dft", "known_error": "Those of linear gold(I) were 11 to 38% too small, and those of square-planar gold(III) up to 1.9 mm/s off, most of all where the measured one is near zero."}, "notes": ["Spin–orbit coupling is left out, which can move the gradients at and beside Au. In our tests it moved some heavy elements' by next to nothing, and Bi's in Bi₂Se₃ by over half.", "The line was fitted to shifts from −1.47 to +2.45 mm/s, so one outside that range may be further off."], "values": {"sites": {"Au": {"isomer_shift_mm_per_s": null, "quadrupole_splitting_mm_per_s": -1.03, "Vzz_1e21_V_per_m2": -9.72, "asymmetry": 0.03, "Vzz_axis": "along a"}}}, "structure": {"cell": {"a": 4.5, "b": 4.017, "c": 11.274}, "sites": [["Ca", "2a", 0, 0, 0], ["La", "2b", 0.5, 0, 0.2746], ["Pd", "2a", 0, 0, 0.7241], ["Au", "2b", 0.5, 0, 0.5561]], "relaxed_in": "r²SCAN", "starting_structure": "a calculated one from the Alexandria database"}, "ground_state": {"method": "r²SCAN", "program": "dft", "energy_above_hull_meV_per_atom": 3, "magnetic_order": "none"}, "notes_on_the_results": {"notes": ["The parameters are for atoms at rest. Velocities are for the γ ray of 77.3 keV. The splitting has the sign of eQVzz, for the ground level's tabulated quadrupole moment Q of +547 mb (Stone, IAEA, INDC(NDS)-0833, 2021).", "At Au the isomer shift comes out as +7.17 mm/s.", "By Löwdin's projections in the DFT code, Au's d orbitals hold 9.65 electrons, and dxy + dx²−y² − (dxz + dyz)/2 − dz² is −0.02, with z along the axis of Vzz. These counts move charge from anions to cations, so they compare only between sites with like neighbours, and to about 0.03 electron. A positive imbalance makes Vzz more positive, but uneven p orbitals, which aren't counted, often outweigh it.", "The isomer shift is against a source in Pt, from the density at the nucleus by a straight line that is fitted to the measured shifts of 12 sites. It misses those by nearly a fifth of their range, so the shift isn't given as a value."]}, "run_times": {"this_property": ["r²SCAN single point with electric field gradients (4 atoms, 10,164 k-points): 69 s on 16 vCPUs (Intel Xeon).", "r²SCAN single point with electric field gradients on a coarser k-mesh as a check (4 atoms, 3,900 k-points): 65 s on 4 vCPUs (Intel Xeon).", "r²SCAN single point (4 atoms, 2,112 k-points): 52 s on 4 vCPUs (AMD EPYC).", "Together these used 26 vCPU-minutes."]}}